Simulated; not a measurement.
{"formula": "Zn5In2Te8", "space_group": "I-4m2", "property": "electric field gradients and quadrupole couplings", "method": {"name": "r²SCAN+rVV10", "program": "dft", "known_error": "In our tests on 74 crystals, 83 quadrupole couplings of various elements lay typically 10% from the measured ones, and within 25% four times in five, though small ones can be far off."}, "notes": ["The gradients are for atoms at rest. Vzz is the tensor's principal value of largest size. A coupling is the size of eQVzz/h, for the isotope's tabulated quadrupole moment Q (Stone, IAEA, INDC(NDS)-0833, 2021). A site's number counts its element's sites in the structure's order.", "Spin–orbit coupling is left out, which can move the gradients at and beside In and Te. In our tests it moved some heavy elements' by next to nothing, and Bi's in Bi₂Se₃ by over half.", "The remaining notes are on the crystal's structure and ground state.", "Without spin–orbit coupling, a narrow gap in r²SCAN+rVV10 of a compound of Sb, Te, Hg or Tl can be too wide as well as too narrow.", "With spin–orbit coupling a gap in r²SCAN+rVV10 is usually too narrow, so it needn't be nearer the real one than the gap without."], "caution": "Some of these results are doubtful; see the notes after them.", "structure": {"cell": {"a": 8.651, "c": 12.271}, "sites": [["Zn", "2a", 0, 0, 0], ["Zn", "8h", 0.2364, 0.7364, 0.25], ["In", "4f", 0, 0.5, 0.0122], ["Te", "8i", 0.2212, 0, 0.6216], ["Te", "8i", 0.243, 0, 0.1309]], "relaxed_in": "r²SCAN+rVV10", "starting_structure": "a calculated one, made by putting other elements into a structure from the Materials Project or the Crystallography Open Database and relaxing it with the learned potential PET-OMat"}, "values": {"sites": {"Zn1": {"Vzz_1e21_V_per_m2": -0.53, "asymmetry": 0.0, "isotope": "67Zn", "quadrupole_coupling_size_MHz": 1.56, "highest_NQR_line_MHz": 0.467}, "Zn2": {"Vzz_1e21_V_per_m2": -3.78, "asymmetry": 0.6, "isotope": "67Zn", "quadrupole_coupling_size_MHz": 11.2, "highest_NQR_line_MHz": 3.15}, "In": {"Vzz_1e21_V_per_m2": -6.97, "asymmetry": 0.74, "Vzz_axis": "at right angles to c", "isotope": "115In", "quadrupole_coupling_size_MHz": 130, "highest_NQR_line_MHz": 20.7}, "Te1": {"Vzz_1e21_V_per_m2": -22.1, "asymmetry": 0.98}, "Te2": {"Vzz_1e21_V_per_m2": 12.0, "asymmetry": 0.19}}}, "ground_state": {"method": "r²SCAN+rVV10", "program": "dft", "energy_above_hull_meV_per_atom": 10, "magnetic_order": "none"}, "notes_on_the_results": {"notes": ["By Löwdin's projections, In's p orbital along the axis of Vzz holds 0.61 electrons, and the two across it 0.58 each on average. These counts move charge from anions to cations, so they compare only between sites with like neighbours, and to about 0.03 electron. In our tests an imbalance of under 0.2 electron followed the gradient poorly.", "Where the asymmetry is near 1, Vzz's sign and axis say little."]}, "run_times": {"this_property": ["r²SCAN+rVV10 single point with electric field gradients (15 atoms, 5×5×5 k-mesh): 44 s on 4 vCPUs (AMD EPYC).", "r²SCAN+rVV10 single point (15 atoms, 5×5×5 k-mesh): 61 s on 4 vCPUs (AMD EPYC).", "Together these used 7.0 vCPU-minutes."]}}